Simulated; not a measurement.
{"formula": "RbH2PO4", "space_group": "I-42d", "property": "band gap under pressure", "method": {"name": "r²SCAN, from cells of slightly less and more volume with the shape and atoms relaxed, at 0 K", "program": "dft", "known_error": "In our tests of r²SCAN on nine mostly stiff crystals without moments, the gap's dE/d ln V was on average 1.0 eV from the measured one and its dE/dP 7 meV per GPa, though a soft crystal's error per GPa can be many times that."}, "notes": ["The remaining notes are on the crystal's structure and ground state.", "A real form can lie above another if it is made at high pressure or temperature. DFT can also misrank two forms, as r²SCAN puts rutile above anatase, and hcp Co above bcc.", "The gap in r²SCAN is typically 20 to 30% too narrow, by our tests."], "caution": "Some of these results are doubtful; see the notes after them.", "structure": {"cell": {"a": 7.565, "c": 7.265}, "sites": [["Rb", "4a", 0, 0, 0], ["H", "8d", 0.3639, 0.25, 0.125], ["P", "4b", 0, 0, 0.5], ["O", "16e", 0.0916, 0.6406, 0.8711]], "relaxed_in": "r²SCAN", "starting_structure": "a calculated one from the Materials Project"}, "values": {"gap_slope_with_pressure_meV_per_GPa": 141, "gap_slope_with_log_volume_eV": -4.45, "least_direct_gap_slope_with_log_volume_eV": -4.77, "hydrostatic_bulk_modulus_GPa": 31.5}, "ground_state": {"method": "r²SCAN", "program": "dft", "energy_above_hull_meV_per_atom": 10, "band_gap_eV": 6.21, "magnetic_order": "none"}, "notes_on_the_results": {"notes": ["With 2% less and more volume (steps of 0.02 in ln V), and the shape and atoms relaxed, the pressure changes by +0.68 and −0.58 GPa, which is a bulk modulus of 31.5 GPa. Each 1% of volume changes a by 0.34% and c by 0.33%.", "The r²SCAN gap changes by +90 meV when squeezed and by −88 meV when stretched, so dE/d ln V is −4.45 eV and dE/dP is 141.4 meV per GPa.", "The least direct gap changes by +97 meV when squeezed and by −94 meV when stretched, so its dE/d ln V is −4.77 eV and its dE/dP is 151.3 meV per GPa.", "A small strain leads to a lower energy, so the structure may be unstable, and these results are for it with its symmetry kept.", "The remaining notes are on the crystal's structure and ground state.", "The crystal lies 10 meV per atom above another structure of this formula, one from the Materials Project in space group Fdd2."]}, "run_times": {"this_property": ["r²SCAN relaxation in a fixed cell, 7 runs (16 atoms, 192 k-points): from 5 s (3 steps) to 21 s (4 steps) on 16 vCPUs, summing to 76 s.", "r²SCAN single point with band energies, 3 runs (16 atoms, 45 k-points, bands at 40 k-points): 8 to 9 s each on 4 vCPUs (AMD EPYC), summing to 26 s.", "Together these used 22 vCPU-minutes."]}}